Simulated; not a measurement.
{"formula": "NaFeUN3", "space_group": "P2_1/m", "property": "band gap", "method": {"name": "HSE06, without phonons or spin–orbit coupling", "program": "dft", "known_error": "We have no test on such magnets, and in our tests on four magnetic dioxides of actinides HSE06 missed the measured gap by 0.3 eV on average."}, "notes": ["HSE06 can open a false gap in a magnetic chalcogenide, pnictide or intermetallic compound of V, Cr, Fe, Co or Ni that is really a metal, or make a real gap far too wide: in one of our tests three times the measured one.", "Spin–orbit coupling, which is left out, splits a partly filled f shell, and may change this gap markedly.", "Coordinates of k are in the reciprocal axes of the conventional cell.", "The remaining notes are on the crystal's structure and ground state.", "A partly filled 5f shell has several states in r²SCAN, and a calculation can end in one that is up to 0.1 eV per atom above the lowest, with another gap and another ranking of the magnetic orders. In our tests against measurement, r²SCAN bound U₂N₃ too strongly, by 0.12 to 0.15 eV per atom, though it had UN's formation energy right.", "The ground state's moments on uranium are the spins alone, without the orbital moments that spin–orbit coupling brings. The real moments on uranium, and their order, may be quite different, or they may vanish.", "r²SCAN puts the filled 5f levels of uranium too high and the empty ones too low, so the real gap may be much wider than r²SCAN's.", "r²SCAN can choose the wrong magnetic order, or give one to a crystal that really has none."], "caution": "Some of these results are doubtful; see the notes after them.", "values": {"band_gap_eV": 2.28, "gap_type": "indirect", "valence_top_at": "zone-boundary point k = (0.5, 0.5, 0)", "conduction_bottom_at": "Γ", "least_direct_gap_eV": 2.36, "least_direct_gap_at": "zone-boundary point k = (0.5, 0.5, 0)", "band_gap_with_spin_orbit_eV": null}, "structure": {"cell": {"a": 6.81, "b": 3.53, "c": 8.495, "beta": 102.21}, "sites": [["Na", "2e", 0.165, 0.25, 0.1508], ["Fe", "2e", 0.0381, 0.25, 0.6125], ["U", "2e", 0.6642, 0.25, 0.1518], ["N", "2e", 0.1285, 0.25, 0.8404], ["N", "2e", 0.5502, 0.25, 0.8848], ["N", "2e", 0.8737, 0.25, 0.4066]], "relaxed_in": "r²SCAN", "starting_structure": "a calculated one from the Alexandria database"}, "ground_state": {"method": "r²SCAN", "program": "dft", "energy_above_hull_meV_per_atom": 110, "band_gap_eV": 0.51, "band_gap_with_spin_orbit_eV": 0.4, "magnetic_order": "antiferromagnetic"}, "notes_on_the_results": {"notes": ["HSE06's state is the lower of two that were found with the d or f orbitals filled differently, by 7 meV per atom.", "HSE06 with spin–orbit coupling isn't set up here for magnets. The change that the coupling makes in r²SCAN would leave a gap of 2.17 eV, but what it does to this partly filled shell there needn't hold in HSE06."]}, "run_times": {"this_property": ["HSE06 single point with band energies, 2 runs (12 atoms, 48 k-points, bands at 7 k-points, spin-polarised): 6.2 to 8.6 min each on 16 vCPUs (Intel Xeon).", "PBEsol+U single point, 2 runs (12 atoms, 18 k-points, spin-polarised): 14 to 48 s each on 4 vCPUs (Intel Xeon).", "PBEsol+U search for the lowest filling of the orbitals (12 atoms, 18 k-points, spin-polarised, light settings): 35 s on 4 vCPUs (Intel Xeon).", "Together these used 4.1 vCPU-hours."]}}